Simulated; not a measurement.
{"formula": "Ba2PaOsO8", "space_group": "P-1", "property": "altermagnetism and spin splitting", "method": {"name": "r²SCAN", "program": "dft", "known_error": "Its classing of a given order agreed with a second analysis for all 137 antiferromagnets in our tests, so it is as sure as the calculated order and structure."}, "notes": ["In the calculated order, spins are opposed in all of the Os–Os pairs at 5.85 Å and in none at 6.48 Å. The real crystal's pattern can be another.", "The values leave out spin–orbit coupling.", "The remaining notes are on the crystal's structure and ground state.", "Few compounds of Pa have been made, so a missing competing phase is likelier than usual.", "The magnetic orders were compared without spin–orbit coupling, which is strong on Os, and can change which is lowest.", "r²SCAN can choose the wrong magnetic order, or give one to a crystal that really has none."], "caution": "The crystal's structure or ground state is in some doubt; see the notes after the results.", "structure": {"cell": {"a": 5.85, "b": 6.482, "c": 6.634, "alpha": 75.14, "beta": 76.24, "gamma": 68.86}, "sites": [["Ba", "2i", 0.3917, 0.343, 0.3142], ["Pa", "1a", 0, 0, 0], ["Os", "1b", 0, 0, 0.5], ["O", "2i", 0.189, 0.0759, 0.2277], ["O", "2i", 0.2088, 0.0607, 0.6523], ["O", "2i", 0.1968, 0.7098, 0.5209], ["O", "2i", 0.242, 0.6945, 0.0199]], "relaxed_in": "r²SCAN", "starting_structure": "a calculated one from the Alexandria database"}, "values": {"is_altermagnet": false, "largest_spin_moment_within_a_sphere_μB": 0.33}, "ground_state": {"method": "r²SCAN", "program": "dft", "energy_above_hull_meV_per_atom": 79, "magnetic_order": "antiferromagnetic"}, "notes_on_the_results": {"notes": ["It isn't an altermagnet, since a translation takes one spin's atoms to the other's, which makes the two spins' bands the same at every k-point. None of the orders that were searched is one.", "The remaining notes are on the crystal's structure and ground state.", "Without a U, the gap in r²SCAN of a compound with moments on an open d shell can be several times too narrow."]}}